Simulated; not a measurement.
{"fragment": "SiBr3", "formula": "SiBr3", "face": "Mo(111)", "about": "Part of a network of reactions for the thermal atomic layer deposition of Mo on itself. The slab was cut from the crystal at rev-vdW-DF2's lattice (a = 3.149 Å), and is 9.7 Å thick, with its lowest 50% of atoms held. In rev-vdW-DF2 its surface energy is 8% above that of the lowest face that was tried, (110). In rev-vdW-DF2's tests of this slab with Cl, CO and an adatom, a finer k-mesh than the energies' moved an energy of adsorption by up to 0.03 eV (1.5%), a wider cell (where the site was the same) by 0.010 eV (0.6%), and more held layers by 0.06 eV (3.7%), where the percentages are of those energies' mean size.", "method": "Plane-wave PAW DFT. rev-vdW-DF2 made the structures and vibrations, from starts that learned potentials proposed, and r²SCAN+rVV10, optB88-vdW and RPBE are single points on those structures. optB88-vdW is close kin to rev-vdW-DF2, so their agreement shows little, and RPBE has no dispersion, so it binds large fragments too weakly. A star marks what is adsorbed. Each fragment is alone in its cell on a clean face, where a film that grows is crowded and rough. Energies are electronic, with no zero-point energy unless they say so. The slab is Mo84, with its lowest 42 atoms held, in a cell of 1.20 nm² by 27.5 Å, with a dipole correction. Its k-mesh is 2×2 shifted for structures and 3×3 shifted for energies, which are extrapolated from a Gaussian smearing of 0.2 eV. Each energy had a search for lower electronic states. rev-vdW-DF2's also tested for a magnet, and the other methods have spin only where it found one. Free molecules and solids were relaxed in rev-vdW-DF2 too, in cells and meshes of their own, and each method has one cutoff for them and the slab. Atoms count as bonded within 1.22 times the sum of their covalent radii plus 0.1 Å, and hollows of different stacking aren't told apart. Wavenumbers are with the slab held still, so by the reduced mass the stretch of a bond to one of its atoms is too low, by up to about half where that atom is much the lighter.", "search": "The learned potential PET-MAD relaxed 112 starts, which were made by docking it at random sites. It then tried 64 changes to the lowest. Another learned potential relaxed 144 more starts. DFT relaxed 2 of the proposed structures.", "known_errors": ["Against 9 binding energies of H, O and small molecules on Ru, Rh and Ir, derived from measurements, the mean absolute error was 0.33 eV (29% of the mean size) in rev-vdW-DF2, 0.49 (43%) in r²SCAN+rVV10, 0.33 (29%) in optB88-vdW and 0.29 (25%) in RPBE. In rev-vdW-DF2, all of them were too strong. RPBE's error is mostly that of NH₃ and two alkanes, which it binds too weakly or not at all. In rev-vdW-DF2, 7 differences between them of over 0.2 eV (0.61 on average) were 25% off, and 100% had the right sign. So rev-vdW-DF2 missed our pass mark (0.2 eV and 25%, with differences under 50% off and 85% right in sign). Trends between faces are barely tested. No measured case had a halogen, a precursor or a large ligand, or was on Mo or a compound.", "A random 75 early fragments were searched again, about three times as hard and from another seed. In rev-vdW-DF2 that found a state over 0.1 eV lower (3% of a mean formation energy) in 6 of them, by at most 0.8 eV. The larger ones among them had had about 50 to 65 starts on PET-MAD, where later ones have 112."], "first_starts_that_became_something_else_on_PET-MAD": {"3 Br* + Si*": 64, "SiBr2* + Br*": 15, "SiBr* + 2 Br*": 11}, "formation_energy_eV": {"reaction": "3 HBr(g) + SiH4(g) → SiBr3* + 3.5 H2(g)", "rev-vdW-DF2": -5.32, "r²SCAN+rVV10": -5.67, "optB88-vdW": -5.41, "RPBE": -4.02, "range": "1.65 eV, 32% of their mean size (0.35 eV without RPBE)", "signs": "agree"}, "in_rev-vdW-DF2": {"bonded": "Br to 1 Mo (×3); Si to 4 Mo", "bonds_to_the_slab_Å": {"Br1–Mo(s)": [2.73], "Si2–Mo(s)": [2.35, 3.03, 3.06, 3.06], "Br3–Mo(s)": [2.72], "Br4–Mo(s)": [2.72]}, "own_bonds_Å": {"Br1–Si2": 2.41, "Si2–Br3": 2.42, "Si2–Br4": 2.42}, "bader_charge_e": -0.71, "bader_charges_e": {"Br1": -0.56, "Si2": 0.98, "Br3": -0.56, "Br4": -0.56}, "work_function_eV": {"clean": 4.27, "with_it": 4.29}, "d_band_centre_of_the_bonded_atoms_when_clean_eV": -0.12, "largest_move_of_a_slab_atom_Å": 0.14, "wavenumbers_cm-1": "27 33 33 84 85 102 103 104 140 257 261 370", "poses_and_their_eV_above_it_on_the_structures_mesh": [["Br to 1 Mo (×3); Si to 4 Mo", 0.0], ["Br to 3 Mo; Br to 1 Mo; Br to 2 Mo", 1.32]], "structure_Å": "Br1 0.00 0.00 2.78; Si2 -1.38 -1.60 1.62; Br3 -0.69 -3.61 2.78; Br4 -3.46 -1.21 2.79; Mo(s) 0.38 0.40 0.11; Mo(s) -1.35 -1.61 -0.73; Mo(s) -3.96 -1.10 0.12; Mo(s) -0.49 -4.11 0.11"}, "run_times": ["a search for a fragment's poses with the learned potential PET-MAD (88 atoms): 524 s on 16 vCPUs (AMD EPYC).", "relaxations with a learned potential, and not DFT (88 atoms): 22 s on one shared H100.", "rev-vdW-DF2 relaxation of a slab, 3 runs (84 to 88 atoms): 71 to 155 s each on 16 vCPUs (AMD EPYC, Intel Xeon).", "rev-vdW-DF2 single point on a slab, with a search for lower electronic states, 3 runs (84 to 88 atoms): 73 to 595 s each on 16 vCPUs (AMD EPYC, Intel Xeon).", "r²SCAN+rVV10 single point on a slab, with a search for lower electronic states, 2 runs (84 to 88 atoms): 220 to 277 s each on 16 vCPUs (AMD EPYC).", "optB88-vdW single point on a slab, with a search for lower electronic states, 2 runs (84 to 88 atoms): 70 to 103 s each on 16 vCPUs (AMD EPYC).", "RPBE single point on a slab, with a search for lower electronic states, 2 runs (84 to 88 atoms): 54 to 80 s each on 16 vCPUs (AMD EPYC).", "rev-vdW-DF2 force constants of an adsorbate by finite differences in the DFT code (88 atoms): 486 s on 16 vCPUs (AMD EPYC)."]}